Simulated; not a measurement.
{"step": "TiCpCl3* → TiCl3* + (Cp)*", "covered_by": "Al*, 24 in the cell, or 17.1 a nm²", "abbreviations": {"Cp": "cyclopentadienyl, C5H5"}, "face": "Al₃Ti(110)", "about": "Part of a network of reactions for the thermal atomic layer deposition of Al3Ti on itself. The slab was cut from the crystal at rev-vdW-DF2's lattice (a = 3.833, c = 8.610 Å), and is 8.1 Å thick, with its lowest 57% of atoms held and Al outermost. In rev-vdW-DF2 it had the lowest surface energy of 23 endings of 9 low-index faces that aren't polar, each in its smallest cell, at chemical potentials midway between those of the film's equilibria with its two neighbouring solids. In rev-vdW-DF2's tests of this slab with Cl, CO and an adatom, a finer k-mesh than the energies' moved an energy of adsorption by up to 0.03 eV (1.9%), a wider cell (where the site was the same) by 0.007 eV (0.5%), and more held layers by 0.07 eV (4.5%), where the percentages are of those energies' mean size.", "method": "Plane-wave PAW DFT in our DFT code. rev-vdW-DF2 made the structures and vibrations, from starts that learned potentials proposed, and r²SCAN+rVV10, optB88-vdW and RPBE are single points on those structures. optB88-vdW is close kin to rev-vdW-DF2, so their agreement shows little. RPBE has no dispersion, so it binds large fragments too weakly, to the slab and to each other. A star marks what is adsorbed. Energies are electronic, with no zero-point energy unless they say so. PET-MAD ran with D3 dispersion. The slab is Al66Ti18, with its lowest 48 atoms held, in a cell of 1.40 nm² by 30 Å, with a dipole correction. Its k-mesh is 2×2 shifted for structures and 3×3 shifted for energies, which are extrapolated from a Gaussian smearing of 0.2 eV. Each energy had a search for lower electronic states. rev-vdW-DF2's also tested for a magnet, and the other methods have spin only where it found one. In a bond or a structure the slab's atoms are marked (s) and the layer's (l), and z is from the slab's highest atom under the layer alone. Atoms count as bonded within 1.22 times the sum of their covalent radii plus 0.1 Å, and hollows of different stacking aren't told apart. Wavenumbers are with the slab held still, so by the reduced mass the stretch of a bond to one of its atoms is too low, by up to about half where that atom is much the lighter. The layer is held still too, so the stretch of a heavy atom's bond to one of its light atoms can be several times too low. The layer serves as the surface. Its atoms stay near their places in the lowest arrangement found in which all touch the slab, and none of the slab's moves by over about 1.8 Å. Each energy is taken against that layer alone. Whatever the equation names is added to the whole layer. Whether such a layer would form, or last at a process's temperature, isn't tested here. Each reactant and product is at its lowest found, in a cell of its own with the whole layer. But TiCpCl3* was sought by landing the free molecule, so a lower form may lie behind a barrier. A path may pass through such a form, and the values still count from the given one.", "the_layer_alone_in_rev-vdW-DF2": {"copies_by_their_bonds": {"Al to 1 Al": 12, "Al to 5 Al": 6, "Al to 4 Al and 1 Ti": 6}, "contacts_of_bonding_length_between_copies": {"Al–Al": 72}}, "search": "The learned potential PET-MAD began 32 scans, and refined the lowest. DFT tried 2 of its lowest paths, and a lower one may exist. Moves between sites are taken to be faster than the step.", "known_errors": ["Against 15 barriers of small molecules on Ru, Rh, Ir and NiAl, derived from measurements (three are those of functionals that match molecular beams, one of them RPBE), the mean absolute error was 0.41 eV (46% of the mean size) in rev-vdW-DF2, 0.50 (55%) in r²SCAN+rVV10, 0.35 (39%) in optB88-vdW and 0.16 (18%) in RPBE. On average rev-vdW-DF2 put the 7 from the gas 0.56 eV (77%) too low, the 5 splittings on the surface 0.29 eV (31%) too low and the 3 recombinations 0.28 eV (22%) too high. In rev-vdW-DF2, 29 differences between them of over 0.2 eV (0.87 on average) were 58% off, and 86% had the right sign. So rev-vdW-DF2 missed our pass mark (0.2 eV and 25%, with differences under 50% off and 85% right in sign). RPBE met it. Trends between faces are barely tested. No measured case had a halogen, a precursor or a large ligand, or was on Mo or a silicide.", "In all 26 whole reactions that were checked against tabulated enthalpies (of metal halides, carbonyls and RuO₄), all four methods put the way from the gaseous precursor to the film too far uphill, by a mean 1.6 to 1.9 eV a molecule (47% to 57% of the mean size). Their spread doesn't show this error, and how it's shared among the steps is unknown.", "That check is of clean faces. Among spectators only two values were checked, water's binding among O on Ru and CO's barrier to burning among O on Rh (with 0.44 of a layer, against the measured 0.5), and the mean absolute error was 0.18 eV (20% of the mean size) in rev-vdW-DF2, 0.33 (37%) in r²SCAN+rVV10, 0.18 (21%) in optB88-vdW and 0.27 (30%) in RPBE. These are too few for a pass.", "A lower arrangement may exist. A fragment that is no step's reactant has seldom had such a start.", "Of 161 random states and tops on covered faces, a search twice as long from another seed found one lower by over 0.1 eV for 29 (18%), by 1.12 eV at most, and only a higher one for 25. It found one for 1 of the 2 that had none.", "In 14 random cases with no spin in the narrower cells, VASP's r²SCAN+rVV10 gave the saddles' heights over their two ends within 0.008 eV of this program's on average (1.0% of their mean size), and 0.04 eV at worst."], "outcome": "The top is a saddle that was converged on DFT's forces, with a negative curvature along its mode. DFT relaxations from its two sides gave the structures before and after it. Those could stop at 0.05 eV/Å, so either may be a shelf and no true minimum. It's the highest point of a path of several stages, not all of which DFT followed. The reactants are still whole on both sides of this saddle, so it only changes how they're bound. ", "top_above_the_reactants_eV": {"covered": {"rev-vdW-DF2": 1.36, "r²SCAN+rVV10": 1.59, "optB88-vdW": 1.32, "RPBE": 1.55, "range": "0.27 eV, 19% of their mean size (0.27 eV without RPBE)"}}, "top_above_the_free_molecule_eV": {"covered": {"rev-vdW-DF2": 0.59, "r²SCAN+rVV10": 0.72, "optB88-vdW": 0.41, "RPBE": 1.59, "range": "1.18 eV, 143% of their mean size (0.31 eV without RPBE)", "signs": "agree"}}, "rates": {"about": "By transition-state theory, at kT/h over the highest in free energy of the top and the two sides, with no tunnelling, diffusion or count of equivalent paths. Where two fragments meet, a constant is per site, and is to be multiplied by both coverages. The adsorbate's atoms vibrate harmonically on a rigid slab, with imaginary modes and those under 50 cm⁻¹ raised to that, which understates the entropy of what is loosely bound. They leave out the layer's own vibrations and the entropy of its arrangements. The products apart have no energy here, so no rise to them is counted.", "°C": [200, 300, 400], "forward": {"rev-vdW-DF2_zero_point_change_to_the_top_eV": -0.08, "rev-vdW-DF2_prefactor_over_the_top_at_300_°C_per_s": "1.3e+13", "log10_rate_constant_per_s": {"rev-vdW-DF2": [-0.5, 1.9, 3.6], "r²SCAN+rVV10": [-3.0, -0.1, 1.9], "optB88-vdW": [-0.1, 2.2, 3.9], "RPBE": [-2.5, 0.2, 2.2], "range": [2.9, 2.3, 2.0], "range_without_RPBE": [2.9, 2.3, 2.0]}}, "from_the_gas": {"about": "Of an ideal gas that is trapped at every collision, and then either leaves or takes this step, on 15 sites a nm².", "collisions_per_site_and_s_at_10_Pa": [5500.0, 5000.0, 4600.0], "log10_chance_per_collision": {"rev-vdW-DF2": [-9.7, -8.5, -7.6], "r²SCAN+rVV10": [-11.0, -9.6, -8.6], "optB88-vdW": [-7.7, -6.9, -6.3], "RPBE": [-20.4, -17.3, -15.2], "range": [12.7, 10.4, 8.9], "range_without_RPBE": [3.3, 2.7, 2.3]}}}, "in_rev-vdW-DF2": {"apart": {"TiCpCl3*": "Cl to 1 Al (×2)"}, "along_the_path": {"before": {"eV_against_the_top_on_the_structures_mesh": -0.98, "parting_Ti1–C8_Å": 2.36, "bonded": "no bond to the slab"}, "top": {"eV_against_the_top_on_the_structures_mesh": 0.0, "parting_Ti1–C8_Å": 2.18, "bonded": "C to 1 Al; Cl to 1 Al"}, "after": {"eV_against_the_top_on_the_structures_mesh": -0.14, "parting_Ti1–C8_Å": 2.32, "bonded": "Ti to 1 Al; C to 1 Al"}}, "at_the_top": {"bonds_to_the_slab_Å": {"C6–Al(l)": [2.34], "Cl14–Al(l)": [2.67]}, "own_bonds_Å": {"C2–C4": 1.41, "C4–C6": 1.42, "Ti1–C8": 2.18, "C6–C8": 1.47, "C2–C10": 1.4, "C8–C10": 1.44, "Ti1–Cl12": 2.21, "Ti1–Cl13": 2.2, "Ti1–Cl14": 2.31}, "bader_charge_e": -0.75, "bader_charges_e": {"Ti1": 1.74, "C2": -0.02, "C4": -0.05, "C6": -0.36, "C8": -0.34, "C10": -0.09, "Cl12": -0.58, "Cl13": -0.53, "Cl14": -0.71}, "work_function_eV": {"the_layer_alone": 4.32, "with_it": 4.6}, "moment_of_the_cell_μB": 0.61, "wavenumbers_cm-1": "41i 25 30 40 47 54 56 85 91 96 108 111 140 194 283 340 410 447 549 573 703 734 757 817 822 843 898 960 985 1043 1055 1094 1216 1294 1325 1408 1433 2806 3058 3116 3125 3139"}}, "notes": ["TiCpCl3* is taken as it lands from the gas, with no full bond from its Ti to the slab. A form with one may be much lower, and may be the one in which it lands on another face.", "The clean face's top is no saddle.", "The top's structure and vibrations were found without spin. Its single point has spin, which lowers it by 0.05 eV in rev-vdW-DF2.", "The two faces' tops are bound in unlike ways, so their difference includes a change of path."], "doubts": ["Some of these results are doubtful; see the notes after them."], "notes_on_the_results": {"doubts": ["TiCpCl3* on the clean face has a moment in r²SCAN+rVV10 that differs from rev-vdW-DF2's by over 2 μB, so that energy may include the slab's own magnetism.", "The clean face's top has a moment in r²SCAN+rVV10 that differs from rev-vdW-DF2's by over 2 μB, so that energy may include the slab's own magnetism."]}, "run_times": ["a search for a fragment's layers with the learned potential PET-MAD (114 atoms): 1,811 s on 16 vCPUs (AMD EPYC).", "anneals by molecular dynamics, and relaxations with a learned potential, and not DFT (108 atoms): 63 s on one shared H100.", "relaxations with a learned potential, and not DFT (108 atoms): 2 s on one shared H100.", "rev-vdW-DF2 relaxation of a slab in our DFT code, 4 runs (108 atoms): 74 to 128 s each on 16 vCPUs (AMD EPYC, Intel Xeon).", "rev-vdW-DF2 single point on a slab in our DFT code, with a search for lower electronic states, 4 runs (108 to 122 atoms): 25 to 276 s each on 16 vCPUs (AMD EPYC).", "a search for a fragment's poses with the learned potential PET-MAD (122 atoms): 1,065 s on 16 vCPUs (AMD EPYC).", "a search for a step's saddles with the learned potential PET-MAD (122 atoms): 2,784 s on 16 vCPUs (AMD EPYC).", "rev-vdW-DF2 search for a saddle and its ends in our DFT code, with the learned potential PET-MAD choosing the steps, 3 runs (122 atoms): 1,521 to 5,672 s each on 16 vCPUs (AMD EPYC, Intel Xeon).", "r²SCAN+rVV10 single point on a slab in our DFT code, with a search for lower electronic states (108 atoms): 122 s on 16 vCPUs (AMD EPYC).", "optB88-vdW single point on a slab in our DFT code, with a search for lower electronic states (108 atoms): 81 s on 16 vCPUs (Intel Xeon).", "RPBE single point on a slab in our DFT code, with a search for lower electronic states (108 atoms): 51 s on 16 vCPUs (Intel Xeon).", "rev-vdW-DF2 relaxation of a held top in our DFT code, with the learned potential PET-MAD choosing the steps (122 atoms): 129 s on 16 vCPUs (AMD EPYC).", "r²SCAN+rVV10 single point on a slab in our DFT code, with a search for lower electronic states (122 atoms): 477 s on 32 vCPUs (AMD EPYC).", "optB88-vdW single point on a slab in our DFT code, with a search for lower electronic states (122 atoms): 119 s on 32 vCPUs (AMD EPYC).", "RPBE single point on a slab in our DFT code, with a search for lower electronic states (122 atoms): 135 s on 32 vCPUs (AMD EPYC).", "rev-vdW-DF2 force constants of an adsorbate by finite differences in our DFT code, 3 runs (122 atoms): 320 to 954 s each on 16 vCPUs (AMD EPYC, Intel Xeon)."]}